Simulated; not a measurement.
{"reaction": "GaH2Br → GaHBr + H", "what": "Loss of H from bromodihydridogallium as a radical, in the gas", "about": "Each species is calculated as one uncharged molecule in vacuum, in its lowest form found, whatever its form in a real solid, liquid or vapour. Molecules are chosen to fill series, and some have never been made.", "series": ["Loss of H from MH2Br as a radical, in the gas", "Loss of X from GaBrX2 as a radical, in the gas", "Loss of H from GaH2Z as a radical, in the gas", "Loss of H from GaHₙBr₃₋ₙ as a radical, in the gas"], "method": {"program": "The DFT code, in Gaussian basis sets, with all electrons and scalar relativity (X2C).", "structures": "Shapes, conformers and spins were searched with the learned potential OrbMol-v2. The lowest few of each spin were then relaxed in PBE0-D3(BJ), which also gave the harmonic vibrations. That used x2c-TZVPPall on C and H, and the energies' basis on other atoms.", "energies": "Single points on those structures, each with a search for lower electronic states, in x2c-TZVPPall (quadruple zeta from K on) with added diffuse functions, and with no counterpoise correction. Open shells are unrestricted, and so is a singlet where that lowers it. Each species has the spin that is lowest in ωB97M-V, which is the main method. ωB97M(2) is a double hybrid.", "CCSD(T)": "On restricted Hartree–Fock orbitals, in x2c-TZVPPall, plus MP2's change on going to x2c-QZVPPall with added diffuse functions. Hf to Hg instead have cc-pwCVTZ-PP and cc-pwCVQZ-PP, with core potentials. The valence is correlated, with any shells just under it, and the rest is frozen. It isn't extrapolated to a complete basis.", "thermal_terms": "An ideal gas at 1 bar, of rigid rotors with PBE0-D3(BJ)'s unscaled harmonic vibrations. The entropy of modes under about 100 cm⁻¹ is damped by Grimme's formula. Only one conformer counts, so entropies and free energies of floppy molecules are rough. All the methods share these terms, and the spin–orbit shift.", "charges_and_bond_orders": "Intrinsic charges and spin populations come from the DFT code's own form of intrinsic atomic orbitals, and bond orders are Wiberg–Mayer indices in similar orbitals.", "spin_orbit_coupling": "Only degenerate radicals' first-order lowering is counted, from their PBE0 orbitals, or for a free atom from the DFT code's built-in PBE atom."}, "check_against_measurements": "This reaction counts as unchecked, as the check had too few cases like it. On 36 measured main-group bond enthalpies (nearly all to H, halogens or alkyls, and none of them to Ga or In), ωB97M-V is off by a mean of 10 kJ/mol (3.1%), and passes the marks that were set beforehand.", "check_of_the_search": "Of 139 random reactions that were searched again, with 2.5 times the effort and other random starts, 0 of 263 species and 2 of 32 saddles came out over 4 kJ/mol lower. The largest fall in a barrier was 41 kJ/mol (13%). The reaction enthalpies moved by a mean of 0.1 kJ/mol (0.04%). That leaves out 1 whose repeat hadn't ended.", "products_less_reactants": {"enthalpy_at_298_K_kJ_per_mol": {"ωB97M-V": 324.5, "PBE0-D3(BJ)": 310.9, "r²SCAN-D4": 313.5, "ωB97M(2)": 327.6, "CCSD(T)": 330.7}, "agreement": "The 5 values agree on its sign. They span 20 kJ/mol, or 6% of ωB97M-V's.", "its_parts_kJ_per_mol": {"ωB97M-V electronic energy": 340.9, "spin–orbit shift": 0.0, "PBE0-D3(BJ) zero-point energy": -22.0, "heating to 298 K": 5.6}, "PBE0-D3(BJ)_entropy_at_298_K_J_per_mol_K": 121, "ωB97M-V_Gibbs_energy_at_1_bar_kJ_per_mol": {"298 K": 289, "500 K": 263, "700 K": 238}, "D3(BJ)_dispersion's_part_of_PBE0's_value_kJ_per_mol": 0.8}, "the_broken_bond_in_PBE0-D3(BJ)": {"ligand": "H", "distances_Å": {"Ga–H": 1.541}, "bond_order": 0.92, "relaxed_force_constant_N_per_m": 240, "ligand's_intrinsic_charge_e": -0.15, "ligand's_Bader_charge_e": -0.35, "electronic_energy_to_part_the_unrelaxed_fragments_kJ_per_mol": 328, "their_relaxation_afterwards_kJ_per_mol": {"the rest": -2, "the ligand": 0}}, "ceilings_on_the_rate": {"method": "A rough ceiling, as no path was searched: the equilibrium constant, times the rate at which the two products would rejoin if every collision of hard spheres 5 Å across did so, and at most kT/h. A barrier to rejoining, a change of spin or the need to line up makes the real rate lower, perhaps by powers of ten. It's the forward rate alone, in the high-pressure limit, so a small molecule at a reactor's pressure can be far slower, and a surface far faster. The rates aren't checked against measurements, and an error of 10 kJ/mol changes one 8-fold at 300 °C. The methods share their entropies, whose error can be tenfold too, and isn't in the spread.", "200 °C": {"log10_of_the_rate_per_s": {"ωB97M-V": -18.9, "PBE0-D3(BJ)": -17.4, "r²SCAN-D4": -17.7, "ωB97M(2)": -19.2, "CCSD(T)": -19.6}, "spread_across_methods_in_powers_of_ten": 2.2, "in_ωB97M-V": {"set_by": "the products' parting", "ΔH_kJ_per_mol": 326, "log10_of_the_prefactor_of_exp(−ΔH/RT)_per_s": 17.1}}, "300 °C": {"log10_of_the_rate_per_s": {"ωB97M-V": -12.6, "PBE0-D3(BJ)": -11.4, "r²SCAN-D4": -11.6, "ωB97M(2)": -12.9, "CCSD(T)": -13.2}, "spread_across_methods_in_powers_of_ten": 1.8, "in_ωB97M-V": {"set_by": "the products' parting", "ΔH_kJ_per_mol": 327, "log10_of_the_prefactor_of_exp(−ΔH/RT)_per_s": 17.2}}, "400 °C": {"log10_of_the_rate_per_s": {"ωB97M-V": -8.2, "PBE0-D3(BJ)": -7.2, "r²SCAN-D4": -7.4, "ωB97M(2)": -8.5, "CCSD(T)": -8.7}, "spread_across_methods_in_powers_of_ten": 1.5, "in_ωB97M-V": {"set_by": "the products' parting", "ΔH_kJ_per_mol": 328, "log10_of_the_prefactor_of_exp(−ΔH/RT)_per_s": 17.2}}}, "species": [{"species": "GaH2Br", "name": "bromodihydridogallium", "formula": "H2BrGa", "spin": "singlet", "starts_relaxed": {"by the learned potential": 16, "by DFT, until clearly higher": 3}, "in_PBE0-D3(BJ)": {"bonds_to_the_centre": [{"ligand": "H", "count": 2, "distances_Å": {"Ga–H": 1.541}, "bond_order": 0.92, "relaxed_force_constant_N_per_m": 240, "ligand's_intrinsic_charge_e": -0.15}, {"ligand": "Br", "count": 1, "distances_Å": {"Ga–Br": 2.284}, "bond_order": 1.08, "relaxed_force_constant_N_per_m": 199, "ligand's_intrinsic_charge_e": -0.27}], "angles_degrees": {"Br–Ga–H": [115], "H–Ga–H": [130]}, "centre's_charge_e": {"intrinsic": 0.57, "Bader": 1.25}, "dipole_moment_D": 1.89, "highest_filled_level_eV": -8.02, "orbital_gap_eV": 6.13, "zero_point_energy_kJ_per_mol": 37.1, "entropy_at_298_K_J_per_mol_K": 276, "strongest_harmonic_infrared_bands_[cm⁻¹,km/mol]": [[300, 37], [612, 69], [731, 182], [2028, 68], [2040, 175]], "atoms_Å": "Ga 0.000 0.000 0.000; H -0.336 -0.217 -1.488; H 1.034 0.939 0.651; Br -1.220 -1.262 1.462"}}, {"species": "GaHBr", "name": "bromohydridogallium", "formula": "HBrGa", "spin": "doublet", "⟨S²⟩_in_ωB97M-V": 0.755, "starts_relaxed": {"by the learned potential": 8, "by DFT, until clearly higher": 3}, "in_PBE0-D3(BJ)": {"bonds_to_the_centre": [{"ligand": "H", "count": 1, "distances_Å": {"Ga–H": 1.593}, "bond_order": 0.9, "relaxed_force_constant_N_per_m": 176, "ligand's_intrinsic_charge_e": -0.12}, {"ligand": "Br", "count": 1, "distances_Å": {"Ga–Br": 2.309}, "bond_order": 1.13, "relaxed_force_constant_N_per_m": 176, "ligand's_intrinsic_charge_e": -0.26}], "angles_degrees": {"Br–Ga–H": [116]}, "centre's_charge_e": {"intrinsic": 0.38, "Bader": 0.85}, "centre's_intrinsic_spin_population": 0.71, "dipole_moment_D": 1.91, "highest_filled_level_eV": -6.29, "orbital_gap_eV": 3.07, "zero_point_energy_kJ_per_mol": 15.1, "entropy_at_298_K_J_per_mol_K": 282, "strongest_harmonic_infrared_bands_[cm⁻¹,km/mol]": [[282, 36], [503, 32], [1736, 140]], "atoms_Å": "Ga 0.000 0.000 0.000; H -0.358 0.863 1.290; Br 2.248 -0.288 -0.443"}}, {"species": "H", "name": "hydrogen atom", "formula": "H", "smiles": "[H]", "spin": "doublet", "⟨S²⟩_in_ωB97M-V": 0.75}], "run_times": ["search over shapes, conformers and spins, with the learned potential OrbMol-v2, 2 runs (3 to 4 atoms): 10 to 17 s each on 4 vCPUs (AMD EPYC, Intel Xeon).", "PBE0-D3(BJ) relaxations and vibrations, in the DFT code, 3 runs (1 to 4 atoms): 4 to 124 s each on 4 vCPUs (AMD EPYC, Intel Xeon).", "single points in four functionals, with PBE0's charges and bond orders, in the DFT code, 3 runs (1 to 4 atoms): 7 to 33 s each on 4 vCPUs (AMD EPYC, Intel Xeon).", "CCSD(T) in a triple-zeta basis, and MP2 in a quadruple-zeta one, in the DFT code (4 atoms): 11 s on 8 vCPUs (AMD EPYC).", "CCSD(T) in a triple-zeta basis, and MP2 in a quadruple-zeta one, in the DFT code, 2 runs (1 to 3 atoms): 2 to 26 s each on 4 vCPUs (AMD EPYC).", "PBE0-D3(BJ) single points of the two unrelaxed fragments, in the DFT code (3 atoms): 7 s on 4 vCPUs (AMD EPYC)."]}